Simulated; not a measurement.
{"defect": "interstitial O", "place": "3.0 Å into the In₀.₅Ga₀.₅As from interface 2, the lower cation-terminated (001) face of In₀.₅Ga₀.₅As under Al₂O₃", "stack": "Al₂O₃ on cation-terminated In₀.₅Ga₀.₅As(001)", "series": ["interstitial O in a stack of Al₂O₃ on cation-terminated In₀.₅Ga₀.₅As(001), by its depth at interface 2, the lower cation-terminated (001) face of In₀.₅Ga₀.₅As under Al₂O₃"], "model": "The clean cell has 262 atoms and is 11.8 × 11.7 Å in the plane. It repeats 19 Å of In₀.₅Ga₀.₅As and 13 Å of amorphous Al₂O₃, with no vacuum. The cell is a periodic stack of 19 Å of In₀.₅Ga₀.₅As(001), at its own r²SCAN lattice in the plane, and 13 Å of amorphous Al₂O₃, of about 3.2 g/cm³. The alloy is ordered, with In and Ga in alternate planes that are normal to the interface. The channel's two faces have 19 In–O, 14 Ga–O and 2 Ga–H bonds. The film has just enough oxygen to close every shell. The learned potentials NEP89 and PET-MAD melted the film and cooled it over about 140 ps, with restraints that kept the faces' chosen bonds, the layers and a small dipole, and kept it from crystallising. It was chosen from several such quenches for a clean gap and a weak field in the channel, in r²SCAN. r²SCAN made and undid 12 defects in it, to let it settle, and relaxed its atoms and its period. A real interface has many local structures, and this is only one model. The disorder of so small a cell leaves a built-in field of about 0.5 V/nm in the film, in HSE06, which shifts its levels with depth.", "method": "Plane-wave PAW DFT in our DFT code, with waves that fade out about a cutoff of 510 eV and end at 561, the one k-point (¼, ¼, ¼) and 0.01 eV of Gaussian smearing. The meta-GGA r²SCAN and the screened hybrid HSE06 each relaxed all the atoms, at a fixed lattice. The learned potential PET-MAD, which knows no charge, relaxed 78 starts near this site and proposed 32 forms. Rough neutral single points, and then the relaxed states' orbitals, suggested which charges could be stable with the Fermi level between about -1.6 and 2.5 eV on HSE06's scale below. No charge past ±4 was tried, nor past ±2 in a cell that differs from the clean one only by an O atom or an added H. r²SCAN relaxed the likeliest forms, and some that were built by rule, with the charge +2, +1, 0, −1 or −2. In each charge that it held, it also relaxed any new form among the lowest two that another learned potential found from those forms and 32 or more distortions. That search had two rounds, whose starts and forms are counted together, repeats included. The second had more and other distortions, and handed up to twice as many forms to r²SCAN. HSE06 relaxed the lowest of them and further starts, with the charge +1, 0, −1 or −2. Each charge's lowest state was then solved again, in every functional, with a free spin and a search for lower electronic states. A charge counts only if it stays at the defect. Its periodic images are removed by this study's own solution of Komsa and Pasquarello's model, with a Gaussian charge and a fitted dipole between layers of calculated permittivity, lined up at the far atoms. As a check, HSE06 relaxed each state again in a cell of twice the area, without that search. A layer's band edges are calculated apart, in the same functional on a k-mesh, and lined up by the potential at its inner atoms. They are the bulk material's, and lack a thin layer's confinement, though a monolayer's are those of the lone sheet. A crystal's have r²SCAN's shift from spin–orbit coupling, which nothing else has, and a glass's lie in the tails of its bands. No energy has vibrations or temperature.", "known_errors": "Against 10 measured levels of dangling bonds at Si and SiC under SiO₂, HSE06 was 0.58 eV off on average (28% of the gap). That failed our check, as it did no better between like cases than predicting no change. On Si its +1/0 levels were on average 0.31 eV too low (28%), and its 0/−1 levels 0.13 eV too high (12%). On SiC those of a C adatom over a second-layer C, which may not be the measured centre, were 2.01 eV too high (62%). Against 46 measured levels of main-group defects in bulk crystals, placed in the middle of such stacks' channels, HSE06 gave a value for 43, and was 0.13 eV off on average (7% of the gap). That missed our marks, but beat predicting no change between like cases. Against 24 measured levels of transition metals placed likewise, HSE06 was 0.18 eV off on average (13% of the gap). That passed our check. Against 9 measured levels in insulators, which are less surely assigned, HSE06 gave a value for 7, and was 0.54 eV off on average (8% of the insulator's calculated gap), mostly too low. That missed our marks, but beat predicting no change between like cases. Against 36 measured valence offsets at insulators, HSE06 was 0.73 eV off on average (36% of their size), mostly too low. That missed our marks, but beat predicting no change between like cases. HSE06's isotropic hyperfine couplings were a median of 22% from 9 measured ones. That missed our marks, but beat predicting no change between like cases. This stack's HSE06 barrier for holes from In₀.₅Ga₀.₅As into amorphous Al₂O₃, as a mean over its interfaces, is 0.50 eV (19%) under one laboratory's measurement. This stack's HSE06 barrier for electrons from the valence edge of In₀.₅Ga₀.₅As into amorphous Al₂O₃, as a mean over its interfaces, is 0.08 eV (2%) under the median of 2 laboratories' measurements. A 4×4 k-mesh moved r²SCAN's formation energies of seven defects by up to 0.03 eV (about 1%) in a stack on Si that is 12 Å wide, and a Si vacancy's by 0.18 eV (about 5%) in one of 11 Å. The search for forms had one round unless the method says two, and it can miss a lower one, above all in a glass. After one round, a harder search put some charge over 0.1 eV lower in r²SCAN in 18 of 70 random defects, by 0.55 eV on average (19% of those formation energies) and up to 1.3. After two, a third round did so in 8 of 50 others, by 0.47 eV on average (23% of those formation energies) and up to 1.0. A state with fewer than two unpaired electrons had our DFT code's light search for lower electronic states, and its standard one lowered none of 180 such states. In 139 defects, VASP's r²SCAN levels on the same structures differed by 0.02 eV on average (0.8% of the first layer's HSE06 gap).", "notes": ["In charge −2 it lies 0.6 Å into the amorphous Al₂O₃ from interface 2, the lower cation-terminated (001) face of In₀.₅Ga₀.₅As under Al₂O₃.", "At a level outside the gap of In₀.₅Ga₀.₅As, one of the two charges would in time give its carrier to those bands. It stays at the defect here, since this thin cell's gap is wider or its own atoms hold it."], "conventions": "Edges, levels and orbitals count from each functional's own valence edge of In₀.₅Ga₀.₅As, where that layer comes nearest to the defect. A formation energy has the Fermi level there, and exchanges atoms with O₂ molecules. Atoms keep their numbers in the clean stack. The near atoms' places count from the defect's centre, with z across the layers. Each is at its periodic image nearest that, so a bond may cross the cell's edge. An IAO charge is an atom's charge in our DFT code's intrinsic atomic orbitals. A distortion includes any shift of whole layers against each other, which so small a cell can exaggerate.", "band_edges_eV": {"HSE06": {"In₀.₅Ga₀.₅As": {"valence": 0.0, "conduction": 0.52}, "amorphous Al₂O₃": {"valence": -1.91, "conduction": 3.53}}, "HISS": {"In₀.₅Ga₀.₅As": {"valence": 0.0, "conduction": 0.84}, "amorphous Al₂O₃": {"valence": -2.4, "conduction": 4.11}}, "TASK": {"In₀.₅Ga₀.₅As": {"valence": 0.0, "conduction": 0.83}, "amorphous Al₂O₃": {"valence": -1.43, "conduction": 4.68}}, "r²SCAN": {"In₀.₅Ga₀.₅As": {"valence": 0.0, "conduction": 0.19}, "amorphous Al₂O₃": {"valence": -1.31, "conduction": 3.07}}, "G₀W₀ from HSE06, in the bulk crystal, on HSE06's scale, with no like correction to the defect's levels": {"known_error": "G₀W₀'s edges aren't shown to be better than the hybrids'. It has no vertex terms or vibrations, its gap of Si is 1.41 eV, or 26% over the 1.12 measured at room temperature, and a start from r²SCAN made seven crystals' gaps 6 to 15% narrower.", "In₀.₅Ga₀.₅As": {"valence": -0.53, "conduction": 0.14}}}, "lowest held charges as the Fermi level rises through the gap of In₀.₅Ga₀.₅As": {"HSE06": ["0"], "HISS": ["0"], "TASK": ["0", "−2"], "r²SCAN": ["0"]}, "charge_transition_levels": [{"charges": "0/−2", "eV": {"HSE06": 0.91, "HISS": 1.12, "TASK": 0.67, "r²SCAN": 0.6}, "against In₀.₅Ga₀.₅As": {"over the conduction edge": ["HSE06", "HISS", "r²SCAN"], "in the gap": ["TASK"]}, "in_HSE06": {"both_charges_can_be_the_lowest": true, "mass_weighted_distortion_angstrom_root_u": 20.6, "note": "The two charges differ in their bonds, so the distortion and any relaxation energy include that rebonding, which may have a barrier.", "from the edges of In₀.₅Ga₀.₅As, eV": {"over_valence": 0.91, "under_conduction": -0.39}, "from the edges of amorphous Al₂O₃, eV": {"over_valence": 2.82, "under_conduction": 2.62}, "eV in a cell of twice the area": 0.9}}], "charge_states": [{"charge": "0", "formation_energy_eV": {"HSE06": -1.31, "HISS": -1.48, "r²SCAN": -1.49}, "in_HSE06": {"net_spin_moment_mu_B": 0, "atoms": [{"atom": "O263", "bonds_angstrom": {"As13": 1.756, "Ga22": 1.826}, "bond_angles_degrees": [145.1], "iao_charge": -0.82}, {"atom": "As13", "bonds_angstrom": {"O263": 1.756, "Ga6": 2.501, "In5": 2.599, "In21": 2.655}, "bond_angles_degrees": [84.5, 93.0, 110.5, 116.0, 120.4, 122.5], "iao_charge": 0.37, "iao_charge_in_the_clean_stack": -0.2}, {"atom": "Ga22", "bonds_angstrom": {"O263": 1.826, "As16": 2.41, "As30": 2.445, "As31": 2.489}, "bond_angles_degrees": [95.6, 102.9, 112.9, 113.1, 115.1, 115.8], "iao_charge": 0.39, "iao_charge_in_the_clean_stack": 0.12}], "new_bonds_angstrom": {"As13–O263": 1.76, "Ga22–O263": 1.83}, "broken_bonds_angstrom": {"As13–Ga22": 3.42}, "largest_move_of_a_host_atom_angstrom": {"within 5 Å": 0.54, "beyond": 0.17}, "included_correction_for_periodic_images_eV": 0.0, "near_atoms_angstrom": {"O263": [0.0, 0.0, 0.0], "As13": [-0.54, 0.89, -1.42], "Ga22": [1.35, -1.01, 0.71], "In21": [-2.05, 2.22, 0.31], "In5": [-1.83, -1.15, -2.37], "As31": [-0.15, -2.53, 2.0], "As30": [2.59, 0.61, 2.06], "O120": [0.0, -2.28, -2.61], "As16": [2.74, -2.17, -0.87], "Ga6": [1.26, 1.99, -2.76], "As29": [-0.3, 3.39, 1.92], "As26": [-3.33, 0.6, 1.95], "In37": [-1.75, -0.96, 3.37], "Ga38": [1.12, 1.99, 3.44], "As12": [-3.4, -2.35, -0.71], "Ga8": [1.1, -3.62, -1.91], "As14": [2.42, 3.49, -1.1]}}, "change of HSE06's formation energy in a cell of twice the area, eV": 0.1, "higher_forms_without_the_electronic_search": {"r²SCAN": [{"eV_higher": 0.09, "net_spin_moment_mu_B": 0, "new_bonds_angstrom": {"Ga6–O263": 1.8, "As13–O263": 1.77}, "broken_bonds_angstrom": {"Ga6–As13": 3.29}}, {"eV_higher": 0.32, "net_spin_moment_mu_B": 0, "new_bonds_angstrom": {"In1–O263": 2.07, "As16–O263": 1.75}, "broken_bonds_angstrom": {"In1–As16": 3.38, "O165–Al213": 2.66}}, {"eV_higher": 0.53, "net_spin_moment_mu_B": 0, "new_bonds_angstrom": {"In5–O263": 2.02, "As13–O263": 1.77}, "broken_bonds_angstrom": {"In5–As13": 3.31}}, {"eV_higher": 0.64, "net_spin_moment_mu_B": 0, "new_bonds_angstrom": {"Ga6–O263": 1.84, "In7–As13": 2.9, "As13–O263": 1.8}, "broken_bonds_angstrom": {"Ga6–As13": 2.98, "As13–Ga22": 4.5}}]}}, {"charge": "−2", "formation_energy_eV": {"HSE06": 0.51, "HISS": 0.76, "r²SCAN": -0.29}, "in_HSE06": {"net_spin_moment_mu_B": 0, "atoms": [{"atom": "O263", "bonds_angstrom": {"Al220": 1.834, "Al213": 1.842, "Ga6": 1.893}, "bond_angles_degrees": [96.8, 99.4, 148.3], "iao_charge": -0.87}, {"atom": "Ga6", "bonds_angstrom": {"O263": 1.893, "O126": 1.932, "O117": 1.976, "As13": 2.499}, "bond_angles_degrees": [78.1, 90.3, 102.5, 117.1, 130.1, 136.5], "iao_charge": 0.89, "iao_charge_in_the_clean_stack": 0.69}, {"atom": "As14", "bonds_angstrom": {"Ga24": 2.445, "In3": 2.603, "In17": 2.607}, "bond_angles_degrees": [97.6, 103.7, 108.9], "iao_charge": -0.27, "iao_charge_in_the_clean_stack": -0.2}], "new_bonds_angstrom": {"Ga6–O263": 1.89, "Al193–O260": 2.01, "Al213–O263": 1.84, "Al220–O263": 1.83}, "broken_bonds_angstrom": {"Ga6–As14": 3.19}, "largest_move_of_a_host_atom_angstrom": {"within 5 Å": 0.92, "beyond": 0.23}, "included_correction_for_periodic_images_eV": 0.21, "near_atoms_angstrom": {"As13": [-0.29, 0.52, -0.99], "Ga22": [1.16, -0.91, 0.47], "In21": [-1.93, 2.04, 0.39], "As31": [-0.23, -2.47, 1.89], "In5": [-1.73, -1.26, -2.28], "As30": [2.47, 0.59, 1.96], "Ga6": [1.01, 1.13, -3.03], "As16": [2.65, -2.24, -0.93], "O120": [-0.27, -2.72, -2.49], "O263": [1.04, -0.69, -3.57], "As29": [-0.32, 3.38, 2.01], "In37": [-1.81, -1.0, 3.37], "As26": [-3.41, 0.55, 2.0], "Ga38": [1.08, 1.96, 3.45], "As14": [2.24, 3.35, -1.09], "As12": [-3.47, -2.38, -0.72], "Ga8": [1.01, -3.83, -1.83], "In17": [3.99, 2.04, 0.32], "O117": [-0.01, 2.65, -3.75], "O126": [2.83, 0.92, -3.65], "Al220": [0.11, -2.13, -4.23], "Ga24": [1.11, 4.77, 0.54], "Al213": [2.31, -0.51, -4.89], "In3": [3.46, 5.24, -2.4]}}, "change of HSE06's formation energy in a cell of twice the area, eV": 0.07, "higher_forms_without_the_electronic_search": {"r²SCAN": [{"eV_higher": 0.24, "net_spin_moment_mu_B": 0, "new_bonds_angstrom": {"Ga6–O263": 1.98, "Al161–O251": 1.94, "Al193–O260": 1.91, "Al213–O263": 1.81, "Al220–O263": 1.87}, "broken_bonds_angstrom": {"Ga6–As14": 2.86, "Al190–O198": 2.64, "Al193–O239": 2.74, "Al213–O251": 3.54}}, {"eV_higher": 1.03, "net_spin_moment_mu_B": 0, "new_bonds_angstrom": {"Ga6–O263": 1.81, "As13–O263": 1.77}, "broken_bonds_angstrom": {"Ga6–As13": 3.29}}, {"eV_higher": 1.39, "net_spin_moment_mu_B": 0, "new_bonds_angstrom": {"In1–O263": 2.07, "As16–O263": 1.75}, "broken_bonds_angstrom": {"In1–As16": 3.43}}, {"eV_higher": 1.47, "net_spin_moment_mu_B": 0, "new_bonds_angstrom": {"In5–O263": 2.04, "Ga6–O263": 1.76}, "broken_bonds_angstrom": {"Ga6–As13": 4.18}}]}}], "to_add_to_HSE06's_formation_energies_eV": {"with O from amorphous Al₂O₃ that is in equilibrium with the element Al": 5.0}, "charges_tried_and_not_held": {"HSE06": {"+1": "a hole lay in the stack's own filled states, wholly or in part", "−1": "a hole lay in the stack's own filled states, wholly or in part"}, "r²SCAN": {"+2": "a hole lay in the stack's own filled states, wholly or in part", "+1": "a hole lay in the stack's own filled states, wholly or in part", "−1": "the charge or a change of bonds went elsewhere in the stack"}}, "agreement_of_the_functionals": {"formation_energies_of_one_sign": "1 of 2"}, "run_times": ["r²SCAN relaxation in our DFT code, 21 runs (262 to 263 atoms): 176 to 2,339 s each on 16 vCPUs (AMD EPYC, AMD EPYC 9755, Intel Xeon, Intel Xeon 6975P-C).", "search of the defect's forms with the learned potential PET-MAD, 2 runs (263 atoms): 418 to 478 s each on 16 vCPUs (AMD EPYC).", "r²SCAN single point with a search for lower states in our DFT code, 3 runs (262 to 263 atoms): 114 to 170 s each on 32 vCPUs (AMD EPYC, Intel Xeon).", "r²SCAN rough single points on the proposed forms in our DFT code, 6 runs (263 atoms): 152 to 356 s each on 16 vCPUs (AMD EPYC, Intel Xeon, Intel Xeon 6975P-C, Intel Xeon Platinum 8488C).", "relaxations with a learned potential, and not DFT, 4 runs (263 atoms): 6 to 17 s each on one shared H100.", "HSE06 relaxation in our DFT code (262 atoms): 330 s on 32 vCPUs (AMD EPYC).", "HSE06 single point with a search for lower states in our DFT code (262 atoms): 55 s on one H200.", "HSE06 relaxation in our DFT code, 6 runs (263 to 525 atoms): 22 to 85 s each on one H100.", "HSE06 single point with a search for lower states in our DFT code, 2 runs (263 atoms): 54 to 70 s each on one H100.", "HISS single point with a search for lower states in our DFT code, 3 runs (262 to 263 atoms): 68 to 74 s each on one H100.", "TASK single point with a search for lower states in our DFT code, 2 runs (263 atoms): 16 s each on one H100.", "TASK single point with a search for lower states in our DFT code (262 atoms): 143 s on 32 vCPUs (AMD EPYC).", "r²SCAN relaxation in our DFT code (262 atoms): 16 s on one H100.", "HSE06 relaxation in our DFT code (524 atoms): 81 s on one H200."]}